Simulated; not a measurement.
{"material": "amorphous B₆₀H₁₈C₁₄N₈ at 1.770 g/cm³", "family": "covalent amorphous films", "design": {"base": "B", "second": "H", "second_percent": 18, "third": "N", "third_percent": 8, "fourth": "C", "fourth_percent": 14, "packing": 70}, "nominal_atomic_percent": {"B": 60.0, "C": 14.0, "H": 18.0, "N": 8.0}, "method": "One cell of this glass, which learned potentials quenched from the melt and DFT then relaxed. One cell's values scatter about the glass's. Springs hindered gas molecules from forming while it was hot, and where there is Si they also hinder any O from bonding to C or H. The density is an input. So fast a quench leaves far more dangling bonds than a real film has, and the composition may really crystallise or unmix. VASP then calculated the cells in r²SCAN+rVV10 at one k-point, without spin. A cell counts as relaxed if no force is over 0.15 eV/Å. A learned potential proposes how the ions follow a strain or a field, and directions in which it slides are pinned. That can leave one cell's modulus a fifth too high. The moduli are Voigt's averages, an upper bound. Neighbours are counted within 0.4 Å of the sum of their covalent radii but not across four-membered rings, and their means are over the atoms other than hydrogen. The mean bond length averages each kind of bond's median, and leaves out bonds to hydrogen. The formation energy is from the elements' crystals and molecules, whose runs had their own cutoff and k-meshes, with no correction. The electrons' responses are plain r²SCAN's. The spectrum is of independent electrons on a finer mesh, with the empty bands raised by HSE06's shift. The index is at 633 nm, from ε∞ in a finite field, with that spectrum's dispersion. A defect's absorption can pull a cell's index below √ε∞.", "check_against_measurements": {"summary": "Against measurements on deposited films, at their measured densities, this method's mean error, and its root-mean-square error in a change, were: Young's modulus 15% high and 31% (9 cases, and 4 with no value); index 31% high and 76% (10 cases, and 7 with no value); dielectric constant κ 4% low and 23% (13 cases, and 1 with no value). Over amorphous materials of all sorts, they were 1% high and 2% for 50 bond lengths, and 1% high and 13% for 53 coordination numbers. The index did no better than predicting no change. No formation energy or thermal conductivity was compared.", "properties": {"Young's modulus": {"bar": "missed, with an error in a change of 31%, against a bar of 22% and 143% for predicting no change", "least_change_taken_as_resolved": "37%"}, "dielectric constant κ": {"bar": "missed, with an error in a change of 23%, against a bar of 15% and 40% for predicting no change", "least_change_taken_as_resolved": "27%"}, "mean bond length": {"bar": "missed, with an error in a change of 2.7% among films, against a bar of 2% and 22% for predicting no change", "least_change_taken_as_resolved": "4%"}, "mean coordination number": {"bar": "missed, with an error in a change of 13% (15% among films), against a bar of 10% and 69% for predicting no change", "least_change_taken_as_resolved": "17%"}}, "failed": {"refractive index": "an error in a change of 76%, against a bar of 3.5% and 18% for predicting no change"}}, "atoms_in_the_cell": {"B": 67, "C": 16, "H": 20, "N": 9}, "density_g_per_cm3": 1.77, "youngs_modulus_gpa": 133.566, "mean_coordination": 4.533, "mean_bond_length_angstrom": 1.694, "formation_energy_ev_per_atom": 0.035, "pressure_gpa": -1.145, "bulk_modulus_gpa": 76.983, "shear_modulus_gpa": 55.155, "failures": [], "structure_from_the_learned_potential": {"cubic_cell_side_angstrom": 9.99, "positions_angstrom": {"B": [[2.678, 1.844, 0.714], [0.818, 8.067, 9.239], [5.451, 0.873, 8.514], [6.82, 1.547, 9.369], [6.945, 8.732, 9.706], [2.238, 3.603, 4.027], [5.567, 9.122, 8.42], [0.245, 9.284, 6.82], [5.171, 3.171, 4.824], [2.649, 3.728, 5.833], [4.257, 9.949, 9.381], [2.179, 0.174, 1.243], [5.073, 8.455, 9.939], [3.68, 4.31, 1.101], [0.625, 2.927, 4.047], [8.029, 0.288, 9.808], [6.025, 8.68, 1.368], [9.535, 9.599, 2.882], [2.663, 5.073, 9.665], [1.553, 5.933, 2.168], [7.472, 9.609, 1.321], [5.848, 6.261, 2.55], [7.879, 5.676, 4.181], [1.871, 4.476, 1.114], [9.402, 3.851, 3.302], [1.38, 5.975, 0.364], [7.296, 1.318, 1.028], [5.986, 3.485, 9.545], [0.675, 1.27, 4.745], [4.667, 9.671, 1.098], [0.893, 0.786, 8.787], [2.371, 0.939, 5.207], [8.224, 5.621, 6.612], [3.381, 9.486, 2.108], [6.388, 2.015, 4.212], [2.111, 8.791, 6.842], [0.492, 0.182, 1.602], [4.26, 4.131, 9.304], [5.206, 5.098, 1.162], [7.508, 8.02, 3.064], [6.012, 0.435, 1.88], [0.123, 2.209, 9.6], [1.84, 2.151, 9.25], [5.939, 4.902, 5.589], [2.63, 4.64, 2.723], [7.277, 4.351, 2.006], [9.881, 1.78, 1.312], [4.193, 2.719, 0.501], [0.183, 6.8, 7.327], [4.343, 5.304, 2.615], [2.544, 0.482, 9.513], [1.56, 1.577, 2.052], [0.945, 1.622, 6.385], [5.474, 4.685, 3.826], [4.736, 1.85, 3.887], [4.996, 4.786, 6.978], [9.107, 7.64, 5.196], [7.038, 0.104, 8.388], [1.114, 9.503, 0.025], [0.223, 6.205, 3.172], [2.976, 6.254, 3.128], [9.687, 0.52, 0.031], [1.253, 2.852, 0.849], [6.934, 5.094, 9.085], [3.352, 2.44, 4.585], [5.287, 1.34, 0.352], [1.94, 1.92, 3.694]], "C": [[8.218, 5.535, 8.256], [9.358, 6.548, 6.146], [1.863, 2.771, 6.783], [5.777, 1.131, 3.207], [2.83, 9.595, 5.859], [5.486, 8.167, 7.147], [6.565, 4.535, 0.64], [1.063, 8.05, 7.641], [5.577, 4.584, 8.43], [2.202, 3.072, 8.102], [9.904, 9.931, 4.417], [8.437, 2.236, 1.668], [9.435, 6.151, 8.584], [0.098, 6.737, 9.779], [2.949, 4.285, 8.288], [3.4, 4.78, 6.893]], "H": [[2.947, 6.83, 4.165], [7.073, 7.466, 4.956], [3.809, 9.224, 5.564], [5.645, 8.725, 6.221], [3.083, 5.81, 6.677], [7.071, 2.704, 8.936], [4.538, 7.635, 7.064], [9.435, 6.927, 0.646], [7.467, 2.141, 4.683], [3.364, 9.023, 3.188], [5.389, 3.105, 6.029], [0.115, 7.356, 3.556], [7.565, 7.75, 9.464], [9.372, 2.899, 8.974], [2.615, 6.399, 9.766], [7.643, 0.01, 7.366], [5.011, 1.607, 7.685], [2.413, 6.98, 2.134], [6.275, 7.416, 7.228], [4.597, 7.355, 9.9]], "N": [[9.684, 9.03, 5.415], [9.258, 5.287, 3.608], [7.872, 7.331, 4.324], [8.271, 9.051, 2.47], [6.296, 7.608, 2.4], [6.821, 5.234, 3.129], [8.334, 3.396, 2.347], [0.501, 0.596, 7.332], [7.348, 5.18, 5.537]]}}, "structure_relaxed_by_dft": {"cubic_cell_side_angstrom": 9.99, "positions_angstrom": {"B": [[2.607, 1.929, 0.795], [0.853, 8.12, 9.294], [5.398, 0.874, 8.503], [6.756, 1.526, 9.371], [6.907, 8.734, 9.679], [2.33, 3.431, 3.704], [5.508, 9.106, 8.402], [0.343, 9.251, 6.805], [5.428, 3.192, 4.906], [2.863, 3.511, 5.959], [4.194, 9.95, 9.385], [2.139, 0.283, 1.388], [5.04, 8.439, 9.939], [3.636, 4.326, 0.955], [0.665, 2.775, 3.666], [7.979, 0.279, 9.795], [6.006, 8.679, 1.373], [9.492, 9.627, 2.907], [2.654, 5.142, 9.615], [1.545, 5.899, 2.16], [7.441, 9.621, 1.331], [5.808, 6.291, 2.607], [7.929, 5.669, 4.195], [1.859, 4.507, 1.035], [9.4, 3.839, 3.216], [1.348, 5.993, 0.347], [7.202, 1.334, 1.016], [6.11, 3.565, 9.468], [0.689, 1.231, 4.76], [4.603, 9.637, 1.105], [0.88, 0.807, 8.806], [2.404, 0.945, 5.265], [8.28, 5.64, 6.658], [3.338, 9.436, 2.13], [6.498, 1.934, 4.207], [2.172, 8.804, 6.89], [0.415, 0.249, 1.63], [4.31, 4.085, 9.239], [5.16, 5.083, 1.252], [7.48, 8.047, 3.106], [5.925, 0.415, 1.866], [0.066, 2.223, 9.562], [1.794, 2.222, 9.273], [6.061, 4.843, 5.673], [2.714, 4.613, 2.61], [7.245, 4.379, 2.034], [9.778, 1.819, 1.254], [4.161, 2.694, 0.412], [0.236, 6.809, 7.38], [4.368, 5.344, 2.782], [2.524, 0.544, 9.583], [1.388, 1.711, 2.057], [0.954, 1.607, 6.421], [5.532, 4.766, 3.851], [4.886, 2.024, 3.903], [5.059, 4.82, 6.986], [9.145, 7.62, 5.222], [6.995, 0.088, 8.368], [1.097, 9.551, 0.104], [0.237, 6.177, 3.175], [2.922, 6.211, 3.156], [9.638, 0.546, 0.027], [1.17, 2.936, 0.803], [6.947, 5.16, 9.115], [3.374, 2.477, 4.607], [5.2, 1.285, 0.308], [1.954, 1.816, 3.761]], "C": [[8.223, 5.575, 8.302], [9.413, 6.559, 6.195], [1.78, 2.843, 6.81], [5.782, 1.135, 3.2], [2.849, 9.615, 5.889], [5.437, 8.142, 7.129], [6.526, 4.567, 0.685], [1.151, 8.05, 7.718], [5.613, 4.622, 8.421], [2.156, 3.154, 8.119], [9.91, 9.898, 4.433], [8.341, 2.253, 1.643], [9.452, 6.187, 8.636], [0.075, 6.795, 9.843], [3.015, 4.305, 8.266], [3.499, 4.716, 6.86]], "H": [[2.823, 6.731, 4.219], [7.106, 7.432, 4.994], [3.738, 9.178, 5.425], [5.554, 8.695, 6.188], [3.077, 5.657, 6.463], [7.035, 2.707, 8.907], [4.514, 7.554, 7.065], [9.422, 6.982, 0.722], [7.587, 2.111, 4.649], [3.332, 8.796, 3.139], [5.577, 3.121, 6.109], [0.094, 7.338, 3.498], [7.527, 7.753, 9.435], [9.331, 2.902, 8.904], [2.604, 6.436, 9.684], [7.586, 0.041, 7.331], [4.995, 1.612, 7.65], [2.387, 6.937, 2.129], [6.27, 7.43, 7.208], [4.562, 7.337, 9.899]], "N": [[9.759, 8.986, 5.417], [9.287, 5.228, 3.625], [7.897, 7.323, 4.345], [8.22, 9.095, 2.509], [6.274, 7.634, 2.429], [6.844, 5.262, 3.158], [8.258, 3.389, 2.352], [0.541, 0.57, 7.35], [7.437, 5.152, 5.566]]}}, "run_times": ["melt and quenches on learned NEPs in LAMMPS, and an anneal on PET-MAD-S 1.6, 6 runs (111 to 116 atoms): 6,182 to 8,111 s each on 4 vCPUs (AMD EPYC).", "r²SCAN+rVV10 relaxation in VASP, 6 runs (111 to 116 atoms): 539 to 1,444 s each on 16 vCPUs (AMD EPYC, Intel Xeon).", "r²SCAN response to a field in VASP, 3 runs (112 to 116 atoms): 675 to 1,820 s each on 16 vCPUs (AMD EPYC, Intel Xeon).", "a step, with no result: 3,160 s on 16 vCPUs (Intel Xeon).", "r²SCAN+rVV10 elastic constants in VASP, with no result: 527 s on 16 vCPUs (AMD EPYC).", "HSE06 levels in VASP, 4 runs (112 to 116 atoms): 68 to 119 s each on 16 vCPUs (AMD EPYC).", "r²SCAN optical spectrum in VASP, 4 runs (112 to 116 atoms): 201 to 490 s each on 16 vCPUs (AMD EPYC, Intel Xeon).", "r²SCAN+rVV10 force constants in VASP, 2 runs (112 to 116 atoms): 443 to 798 s each on 16 vCPUs (AMD EPYC).", "r²SCAN+rVV10 elastic constants in VASP, 5 runs (111 to 116 atoms): 936 to 1,240 s each on 16 vCPUs (AMD EPYC, Intel Xeon).", "r²SCAN response to a field in VASP, with no result: 87 s on 16 vCPUs (AMD EPYC)."]}